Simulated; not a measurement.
{"formula": "RbAg3Ca4F12", "space_group": "Im-3", "property": "effective masses", "method": {"name": "r²SCAN without spin–orbit coupling or phonons, as the bare bands' conductivity masses, averaged over each edge's carriers at 300 K", "program": "The DFT code and BoltzTraP2 26.3.1", "known_error": "We have no test on bands as narrow as its holes', whose masses depend strongly on the functional, and whose real carriers often hop as small polarons, while in our tests the electrons' masses of 12 semiconductors were 8% off HSE06's."}, "notes": ["The distance to the next band is the least at one k-point, among the states within 0.1 eV of the edge.", "A density-of-states mass gives the effective density of states at 300 K, and can lie under the conductivity mass where a band isn't parabolic.", "Values are capped at 50 mₑ. A heavier mass is only rough, and the interpolation's noise can make it far too light.", "The remaining notes are on the crystal's structure and ground state.", "r²SCAN puts Cu's and Ag's filled d levels too high, so such a compound's gap is typically 1 to 2 eV too narrow, and can close."], "structure": {"cell": {"a": 8.58}, "sites": [["Rb", "2a", 0, 0, 0], ["Ag", "6b", 0, 0.5, 0.5], ["Ca", "8c", 0.25, 0.25, 0.25], ["F", "24g", 0, 0.1873, 0.2962]], "relaxed_in": "r²SCAN", "starting_structure": "a calculated one from the Alexandria database"}, "values": {"electron_mass_mₑ": 0.65, "electron_density_of_states_mass_mₑ": 0.64, "effective_density_of_conduction_states_at_300_K_per_cm3": 1.3e+19, "conduction_bottom_at": "Γ", "distance_to_the_next_conduction_band_eV": 2.29, "hole_mass_mₑ": "over 50", "hole_density_of_states_mass_mₑ": 45, "effective_density_of_valence_states_at_300_K_per_cm3": 7.6e+21, "valence_top_at": "H", "distance_to_the_next_valence_band_eV": 0.0}, "ground_state": {"method": "r²SCAN", "program": "dft", "energy_above_hull_meV_per_atom": 56, "magnetic_order": "none"}, "notes_on_the_results": {"notes": ["Holes, whose edge lies at H: 130 mₑ in all directions. Their density-of-states mass, with all bands and valleys, is 44.9 mₑ. Three bands meet at the edge, to within 5 meV."]}, "run_times": {"this_property": ["r²SCAN single point with band energies, 2 runs (20 atoms, 3×3×3 k-mesh): 25 s (bands at 18 k-points) and 30 s (bands at 32 k-points) on 4 vCPUs (Intel Xeon).", "r²SCAN single point with band energies, 3 runs (20 atoms, 3×3×3 k-mesh): from 12 s to 42 s (both of those: bands at 320 k-points) on 16 vCPUs, summing to 70 s.", "BoltzTraP2, band interpolation and Boltzmann transport (20 atoms, 4 bands, 75 irreducible k-points): 3 s on 4 vCPUs (AMD EPYC).", "Together these used 23 vCPU-minutes."]}}